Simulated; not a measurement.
{"formula": "ScZrSe2", "space_group": "Imm2", "property": "magnetic ground state among collinear orders", "method": {"name": "r²SCAN", "program": "dft", "known_error": "On metals with no moment on V to Ni or in an f shell in our tests, it told rightly whether a magnet has a net moment or is an antiferromagnet in 4 of 7, gave moments to 7 of 18 that have no magnetic order, and made weak magnets' moments several times too large. Its competing phases and elements may have used any of our builds. Put on one zero, their energies agreed within 0.13 meV per atom in nine of ten, but about one magnetic run in fifty ended in another state."}, "notes": ["The moments are spins alone, and a site's is that within a sphere whose radius is about 0.4 of its atom's shortest bond.", "The polarisation is averaged over about 0.1 eV.", "r²SCAN can give a metal moments that are too large, or that the real one lacks, and can choose the wrong order."], "caution": "Some of these results are doubtful; see the notes after them.", "values": {"magnetic_order": "ferromagnetic", "kind_of_order_is_decided_in_this_method": false, "net_moment_μB_per_formula_unit": 0.74, "magnetisation_T": 0.11, "site_moments_μB": {"Sc": 0.18, "Zr": 0.18}, "spin_polarisation_at_fermi_level_percent": 13, "list_of_orders": [{"order": "spins opposed in all of the Sc–Zr pairs at 3.53 Å, none of the Zr–Zr pairs at 3.57 Å, all of the Sc–Zr pairs at 5.06 Å, none of the Sc–Sc pairs at 5.09 Å and none of the Zr–Zr pairs at 5.09 Å", "energy_meV_per_magnetic_atom": -0.5}, {"order": "parallel spins", "energy_meV_per_magnetic_atom": 0}, {"order": "spins opposed in all of the Zr–Zr pairs at 3.57 Å and none at 5.09 Å (no moment on Sc and 0.3 μB on Zr)", "energy_meV_per_magnetic_atom": 10.7}]}, "structure": {"cell": {"a": 3.575, "b": 3.623, "c": 12.573}, "sites": [["Sc", "2a", 0, 0, 0], ["Zr", "2b", 0, 0.5, 0.258], ["Se", "2a", 0, 0, 0.4209], ["Se", "2b", 0, 0.5, 0.6688]], "relaxed_in": "r²SCAN", "starting_structure": "a calculated one from the Alexandria database"}, "ground_state": {"method": "r²SCAN", "program": "dft", "energy_above_hull_meV_per_atom": 80}, "notes_on_the_results": {"notes": ["By their coarse meshes of k-points, the list's energies can be several meV off.", "The magnetic order is undecided, since the lowest states are too close to rank with confidence. One of them has opposed spins and no net moment, and the values are for another.", "This is the lowest state found from ten collinear starts. The list's distances and energies, per Sc or Zr atom, are from rougher runs with fewer k-points, on the structure relaxed from parallel spins. With the two compared states relaxed and with the full k-points, the best other state lies 0.7 meV per Sc or Zr atom higher. The list leaves out further states, from +17.6 up."]}}